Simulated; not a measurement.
{"formula": "LiPaMoO4", "space_group": "C2/m", "property": "effective masses", "method": {"name": "r²SCAN+U without spin–orbit coupling or phonons, as the bare bands' conductivity masses, averaged over each edge's carriers at 300 K", "program": "Our DFT code and BoltzTraP2 26.3.1"}, "notes": ["A carrier's mass is the harmonic mean over directions.", "The distance to the next band is the least at one k-point, among the states within 0.1 eV of the edge.", "The moments are held in their order, which a real crystal may have lost at 300 K. Another order, even of nearly the same energy, can halve or double a heavy mass.", "These masses can depend strongly on the U, and with the same U two codes differed by a quarter in one of our tests. Real carriers in such a crystal may hop as small polarons, which are left out.", "In reality an actinide's 5f bands are much changed by spin–orbit coupling and by correlation, which are left out, so the figures for any edge that is made of them are only a rough guide.", "The remaining notes are on the crystal's structure and ground state.", "Few compounds of Pa have been made, so a missing competing phase is likelier than usual.", "In r²SCAN+U, our DFT code puts Mo₂O₃, of which our lists have no measured sample, 0.2 eV per Mo below a mixture of Mo and MoO₂, with the metal at its fitted energy. VASP, whose U acts on other orbitals, puts it 0.1 eV above. So the energy of a reaction in which trivalent Mo changes its valence is unsure by a few tenths of an eV per Mo, which can bear on the energy above the hull.", "The gap in r²SCAN+U may be too narrow, but a U on Mo or W can also open a gap in a crystal that is really a metal.", "r²SCAN+U can choose the wrong magnetic order, or give one to a crystal that really has none.", "With a U, an order of the d orbitals can distort a crystal far more than it really does."], "caution": "Some of these results are doubtful; see the notes after them.", "structure": {"cell": {"a": 9.68, "b": 7.077, "c": 5.962, "beta": 118.56}, "sites": [["Li", "4i", 0.3845, 0, 0.608], ["Pa", "4e", 0.25, 0.25, 0], ["Mo", "2a", 0, 0, 0], ["Mo", "2c", 0, 0, 0.5], ["O", "4i", 0.2488, 0, 0.7625], ["O", "4i", 0.2653, 0, 0.2391], ["O", "8j", 0.0036, 0.2259, 0.2574]], "relaxed_in": "r²SCAN+U (U = 2.7 eV on Mo)", "starting_structure": "a calculated one from the Alexandria database"}, "values": {"electron_mass_mₑ": 5.7, "electron_masses_by_direction_mₑ": {"along b": 3.2, "at 11° from a": 7.0, "at 11° from the normal to the ab plane": 14}, "electron_density_of_states_mass_mₑ": 8.0, "effective_density_of_conduction_states_at_300_K_per_cm3": 5.7e+20, "distance_to_the_next_conduction_band_of_its_spin_eV": 0.08, "hole_mass_mₑ": 7.4, "hole_masses_by_direction_mₑ": {"along c": 3.3, "normal to the bc plane": 14, "along b": 32}, "hole_density_of_states_mass_mₑ": 11, "effective_density_of_valence_states_at_300_K_per_cm3": 8.9e+20, "distance_to_the_next_valence_band_of_its_spin_eV": 0.19}, "ground_state": {"method": "r²SCAN+U", "program": "our DFT code", "energy_above_hull_meV_per_atom": 236, "magnetic_order": "antiferromagnetic", "kind_of_order_is_decided_in_this_method": false}, "notes_on_the_results": {"notes": ["The magnetic cell is twice as large as the crystal's primitive cell. That folds the bands, so the next band can be the same one, brought from another wavevector.", "The remaining notes are on the crystal's structure and ground state.", "The crystal's relaxation began in space group Imma with 14 atoms in the primitive cell, and didn't keep that symmetry.", "The lowest calculated mixture of competing phases rests on the fitted energy of Mo, with which that metal's compounds are usually off by 0.1 eV for each of its atoms, and seldom by over 0.3. Alloys and other metal-rich compounds of Mo are left out in r²SCAN+U, and one of them might lower the mixture.", "The magnetic order is undecided, since the lowest states are too close to rank with confidence.", "A U works against bonds between atoms of Mo or W, and favours moments in their place. In this crystal, atoms of Mo or W have moments, and their polyhedra share edges or faces. Not all such neighbours really bond. But if these do, their moments, their couplings and the gap may be false, and a form with shorter bonds may be more stable. An oxide may also seem much more stable than it is: of 36 with such moments, the U lowered the energy above the hull in 28, and by over 100 meV per atom in 11."], "on_the_method": {"known_error": "We have no test on magnets or on bands as narrow as its electrons' and holes', whose masses depend strongly on the functional and the U, and whose real carriers often hop as small polarons."}}, "run_times": {"this_property": ["Our DFT code, r²SCAN+U single point with band energies, 5 runs (28 atoms, 112 k-points, spin-polarised): from 2.6 min (bands at 1 k-point) to 6.1 min (bands at 305 k-points) on 16 vCPUs (Intel Xeon), summing to 21 min.", "BoltzTraP2, band interpolation and Boltzmann transport (28 atoms, 22 bands, 339 irreducible k-points): 7 s on 4 vCPUs (Intel Xeon).", "Together these used 5.5 vCPU-hours."]}}